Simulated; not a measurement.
{"formula": "Be2C", "space_group": "Fm-3m", "property": "relaxed structure and ground state", "method": {"name": "vdW-DF2", "program": "VASP 6.6.1", "in_general": "The crystal is relaxed with density functional theory in VASP, a plane-wave PAW code, using vdW-DF2, a nonlocal van der Waals functional, with spin. DFT starts from a learned potential's guess (PET-MAD or PET-OMat) where that lies near the starting structure, and from the starting structure too where the guess goes far. A few collinear magnetic orders are tried wherever a moment survives, and the relaxation keeps the starting symmetry unless such an order lowers it. All this is at 0 K, for perfectly ordered crystals, without zero-point energy, spin–orbit coupling or a Hubbard U. VASP gives the energies, forces and stresses, and our own optimiser moves the atoms and the cell, with the stress corrected for the finite cutoff."}, "values": {"volume_Å3_per_atom": 6.84, "density_g_per_cm3": 2.43, "formation_energy_eV_per_atom": -0.26, "band_gap_eV": 1.77, "least_direct_gap_eV": 4.2, "magnetic_order": "none"}, "structure": {"cell": {"a": 4.346}, "sites": [["Be", "8c", 0.25, 0.25, 0.25], ["C", "4a", 0, 0, 0]], "relaxed_in": "vdW-DF2", "starting_structure": "a measured one from the Crystallography Open Database", "before_relaxation": {"space_group": "Fm-3m", "cell": {"a": 4.33}, "sites": [["Be", "8c", 0.25, 0.25, 0.25], ["C", "4a", 0, 0, 0]]}}, "measured": ["Measured at an unlisted temperature: a = 4.330 Å (Wyckoff, Crystal Structures, volume 1, 1963; COD 9009053). The relaxed volume is 1.1% larger."], "notes_on_the_results": {"notes": ["Relaxed Be₂C: space group Fm-3m, 3 atoms in the primitive cell, 6.84 Å³ per atom, 2.43 g/cm³", "Neighbours: Be has 4 C at 1.88 Å [BeC₄ tetrahedron]. C has 8 Be at 1.88 Å [CBe₈ cube]. The shortest Be–Be distance is 2.17 Å.", "Formation energy: −0.260 eV per atom, from hcp Be (space group P6_3/mmc) and graphite (space group P6_3/mmc).", "Magnetism: no moments survive from a start with parallel spins.", "Band gap (vdW-DF2): 1.77 eV, indirect, from Γ to X. The least direct gap is 4.20 eV, at Γ."]}, "run_times": {"this_calculation": ["VASP, vdW-DF2 single point, 2 runs (3 atoms): 10 s (6×6×6 k-mesh, spin-polarised, light settings) and 10 s (10×10×10 k-mesh) on 16 vCPUs (AMD EPYC).", "The learned potential PET-OMat, finite-difference Hessian to precondition DFT's relaxation (3 atoms): 11 s on 4 vCPUs (AMD EPYC).", "VASP, vdW-DF2 relaxation (3 atoms, 6×6×6 k-mesh, 4 steps): 22 s on 16 vCPUs (Intel Xeon).", "VASP, vdW-DF2 single point with band energies (3 atoms, 432 k-points, bands at 142 k-points): 89 s on 16 vCPUs (AMD EPYC).", "Together these used 36 vCPU-minutes."]}}